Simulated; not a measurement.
{"formula": "Sc4Ag3Au", "space_group": "P4/mmm", "property": "Mössbauer parameters", "of": {"nucleus": "197Au"}, "method": {"name": "r²SCAN", "program": "dft", "known_error": "Those of linear gold(I) were 11 to 38% too small, and those of square-planar gold(III) up to 1.9 mm/s off, most of all where the measured one is near zero."}, "notes": ["Spin–orbit coupling is left out, which can move the gradients at and beside Au. In our tests it moved some heavy elements' by next to nothing, and Bi's in Bi₂Se₃ by over half.", "The line was fitted to shifts from −1.47 to +2.45 mm/s, so one outside that range may be further off."], "values": {"sites": {"Au": {"isomer_shift_mm_per_s": null, "quadrupole_splitting_mm_per_s": -0.62, "Vzz_1e21_V_per_m2": -5.82, "asymmetry": 0, "Vzz_axis": "along c"}}}, "structure": {"cell": {"a": 3.41, "c": 13.607}, "sites": [["Sc", "2g", 0, 0, 0.1259], ["Sc", "2g", 0, 0, 0.3782], ["Ag", "1c", 0.5, 0.5, 0], ["Ag", "2h", 0.5, 0.5, 0.2507], ["Au", "1d", 0.5, 0.5, 0.5]], "relaxed_in": "r²SCAN", "starting_structure": "a calculated one from the Alexandria database"}, "ground_state": {"method": "r²SCAN", "program": "dft", "energy_above_hull_meV_per_atom": 26, "magnetic_order": "none"}, "notes_on_the_results": {"notes": ["The parameters are for atoms at rest. Velocities are for the γ ray of 77.3 keV. The splitting has the sign of eQVzz, for the ground level's tabulated quadrupole moment Q of +547 mb (Stone, IAEA, INDC(NDS)-0833, 2021).", "At Au the isomer shift comes out as +5.94 mm/s.", "By Löwdin's projections in the DFT code, Au's d orbitals hold 9.59 electrons, and dxy + dx²−y² − (dxz + dyz)/2 − dz² is +0.01, with z along the axis of Vzz. These counts move charge from anions to cations, so they compare only between sites with like neighbours, and to about 0.03 electron. A positive imbalance makes Vzz more positive, but uneven p orbitals, which aren't counted, often outweigh it.", "The isomer shift is against a source in Pt, from the density at the nucleus by a straight line that is fitted to the measured shifts of 12 sites. It misses those by nearly a fifth of their range, so the shift isn't given as a value."]}, "run_times": {"this_property": ["r²SCAN single point with electric field gradients (8 atoms, 2,592 k-points): 2.5 min on 4 vCPUs (Intel Xeon).", "r²SCAN single point with electric field gradients on a coarser k-mesh as a check (8 atoms, 1,176 k-points): 24 s on 4 vCPUs (Intel Xeon).", "r²SCAN single point (8 atoms, 600 k-points): 24 s on 4 vCPUs (AMD EPYC).", "Together these used 13 vCPU-minutes."]}}